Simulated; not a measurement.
{"formula": "La2IrAgZn", "space_group": "P2_1/m", "property": "plasma frequency and Fermi velocity", "method": {"name": "r²SCAN", "program": "The DFT code and BoltzTraP2 26.3.1", "known_error": "In our tests on 28 metals, its plasma frequencies missed the measured ones by 13% in the median and were mostly too high, most of all in the magnets Fe and FeSn, at 1.7 and 2.6 times the measured."}, "notes": ["BoltzTraP2 interpolated the bands from 13051 irreducible k-points. The sums over the Fermi surface are at 300 K, without spin–orbit coupling. The plasma frequency is Drude's, unscreened. All electrons are taken to have one mean free path λ, which isn't calculated. Correlations that make electrons heavier are left out."], "values": {"plasma_frequency_eV": 2.81, "rms_fermi_velocity_1e5_m_per_s": 3.6, "resistivity_times_mean_free_path_1e-16_ohm_m2": 24.1, "lowest_plasma_frequency_eV": 2.2, "highest_plasma_frequency_eV": 3.22, "resistivity_times_mean_free_path_along_best_axis_1e-16_ohm_m2": 19.8, "resistivity_times_mean_free_path_along_worst_axis_1e-16_ohm_m2": 36.1}, "structure": {"cell": {"a": 7.728, "b": 4.34, "c": 7.829, "beta": 109.48}, "sites": [["La", "2e", 0.1309, 0.25, 0.3507], ["La", "2e", 0.2767, 0.25, 0.9573], ["Ir", "2e", 0.8697, 0.25, 0.8926], ["Ag", "2e", 0.6592, 0.25, 0.3405], ["Zn", "2e", 0.5487, 0.25, 0.661]], "relaxed_in": "r²SCAN", "starting_structure": "a calculated one from the Alexandria database"}, "ground_state": {"method": "r²SCAN", "program": "dft", "energy_above_hull_meV_per_atom": 35, "magnetic_order": "none"}, "notes_on_the_results": {"notes": ["The plasma frequency is 3.22 eV along b, 2.92 at 6° from [10−1] and 2.20 at 7° from [101], with a root mean square of 2.81. On their own k-mesh, these sums have 0.58 states per eV and atom at the Fermi level.", "The resistivity times λ is 19.8 × 10⁻¹⁶ Ω m² along b, 21.6 at 10° from [10−1] and 36.1 at 11° from [101], with a harmonic mean of 24.1."]}, "run_times": {"this_property": ["r²SCAN single point with band energies, 24 runs (10 atoms, 180 k-points): from 19 s (bands at 91 k-points) to 77 s (bands at 1,305 k-points) on 16 vCPUs (AMD EPYC), summing to 18 min.", "BoltzTraP2, band interpolation and Boltzmann transport, 4 runs (10 atoms, 6 bands): from 3 s (91 irreducible k-points) to 12 s (1,743 irreducible k-points) on 4 vCPUs (Intel Xeon), summing to 22 s.", "BoltzTraP2, band interpolation and Boltzmann transport, 2 runs (10 atoms, 6 bands): 48 s (4,666 irreducible k-points) and 8.9 min (13,051 irreducible k-points) on 32 vCPUs (AMD EPYC).", "Together these used 10 vCPU-hours."]}}